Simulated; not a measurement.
{"formula": "Ti3Co4Ge2Si2", "space_group": "Immm", "property": "relaxed structure and formation energy", "method": {"name": "r²SCAN", "program": "dft", "known_error": "On magnetic metals in our tests, it missed measured formation enthalpies by 0.08 eV per atom and volumes by 2% on average. Its competing phases and elements may have used any of our builds. Put on one zero, their energies agreed within 0.13 meV per atom in nine of ten, but about one magnetic run in fifty ended in another state."}, "notes": ["A learned potential took the relaxation's first steps, and DFT finished it. No distortion of lower symmetry was looked for, except any that an order of spins or orbitals brings, so the crystal may be unstable against one.", "The hull is built from a list of measured and predicted phases of these elements, in the same method. Most of those were relaxed by a learned potential and then loosely by DFT, which in a few left the potential's cell as it was.", "In our tests the cohesive energies of 22 transition metals missed by 0.4 eV per atom on average, and a compound carries its elements' errors in proportion.", "The states at the Fermi level are averaged over about 0.1 eV.", "A label such as Ti1 counts that element's sites, in the structure's order.", "Our list of phases has no other structure of this formula, so none was compared.", "r²SCAN puts the magnetic metals Cr, Fe and Co too low in energy beside many of their compounds, so one that has been made can seem unstable, most of all where that element is among its competing phases. In our tests, the formation energies of CoSb, Co₂P, Zr₂Co, HfCo₂, FeGe, FeSi and Cr₃Si lay about 0.1 to 0.2 eV per atom above measured ones, but those of Pt's alloys with Cr or Fe (CrPt₃, FePt, FePt₃ and Fe₃Pt) lay about as far below.", "r²SCAN can give a metal moments that are too large, or that the real one lacks, and can choose the wrong order."], "caution": "Some of these results are doubtful; see the notes after them.", "values": {"formation_energy_eV_per_atom": -0.602, "energy_above_hull_meV_per_atom": 17, "cohesive_energy_eV_per_atom": 5.15, "band_gap_eV": 0.0, "states_at_fermi_level_per_eV_per_atom": 0.45, "unenhanced_sommerfeld_coefficient_mJ_per_K2_per_mol_of_atoms": 1.06, "density_g_per_cm3": 6.7, "volume_Å3_per_atom": 13.08, "magnetic_order": "antiferromagnetic", "kind_of_order_is_decided_in_this_method": false, "net_moment_μB_per_formula_unit": 0.0, "dimensions_of_bonding": 3, "is_polar": false, "nearest_neighbours_Å": {"Co–Si": 2.28, "Co–Ge": 2.3, "Ti–Ge": 2.64, "Ti–Si": 2.64}, "neighbours": {"Ti1": "4 Ge at 2.64 Å, 2 Si at 2.68 Å and 8 Co at 3.14 Å", "Ti2": "2 Si at 2.64 Å, 6 Co (2 at 2.68 and 4 at 2.73 Å), 4 Ge at 2.74 Å and 1 Ti at 3.18 Å", "Co": "3 Si (2 at 2.28 and 1 at 2.30 Å), 1 Ge at 2.30 Å, 3 Co (1 at 2.52 and 2 at 2.62 Å) and 5 Ti (1 at 2.68, 2 at 2.73 and 2 at 3.14 Å)", "Ge": "2 Co at 2.30 Å (148° apart), 1 Ge at 2.55 Å and 6 Ti (2 at 2.64 and 4 at 2.74 Å)", "Si": "6 Co (4 at 2.28 and 2 at 2.30 Å) and 3 Ti (2 at 2.64 and 1 at 2.68 Å)"}, "shortest_distances_of_other_pairs_Å": {"Si–Si": 3.67, "Ge–Si": 3.71}, "lowest_mixture_of_other_formulas": [{"formula": "Co2TiSi", "space_group": "Fm-3m", "share_of_atoms": 0.727, "formation_energy_eV_per_atom": -0.685, "structure_is_from": "the Materials Project"}, {"formula": "Ti5Ge4", "space_group": "Pnma", "share_of_atoms": 0.164, "formation_energy_eV_per_atom": -0.737, "structure_is_from": "the Materials Project"}, {"formula": "Ge", "share_of_atoms": 0.109}], "energy_above_that_mixture_meV_per_atom": 17}, "structure": {"cell": {"a": 3.67, "b": 6.36, "c": 12.332}, "sites": [["Ti", "2a", 0, 0, 0], ["Ti", "4j", 0.5, 0, 0.3712], ["Co", "8l", 0, 0.3016, 0.3207], ["Ge", "4h", 0, 0.2008, 0.5], ["Si", "4i", 0, 0, 0.2175]], "relaxed_in": "r²SCAN", "before_relaxation": {"source": "a guess, made by putting other elements into a known structure and scaling its cell", "space_group": "Immm", "cell": {"a": 3.684, "b": 6.36, "c": 12.493}, "sites": [["Ti", "2a", 0, 0, 0], ["Ti", "4j", 0.5, 0, 0.3696], ["Co", "8l", 0, 0.3006, 0.3205], ["Ge", "4h", 0, 0.201, 0.5], ["Si", "4i", 0, 0, 0.2154]]}}, "notes_on_the_results": {"notes": ["The formation energy is relative to ω-Ti (lower in r²SCAN than its usual form), ferromagnetic fcc Co (lower in r²SCAN than its usual form), diamond Ge and diamond Si.", "The magnetic order is undecided, since the lowest states are too close to rank with confidence."]}, "run_times": {"relaxation_and_ground_state": ["The learned potential PET-OMat, first guess at the structure, which DFT may not use (11 atoms): 9 s on 4 vCPUs (AMD EPYC).", "r²SCAN single point (11 atoms, 60 k-points, spin-polarised): 30 s on 4 vCPUs (AMD EPYC).", "r²SCAN relaxation, 6 runs: from 11 s (11 atoms, 240 k-points, 5 steps) to 2.5 min (44 atoms, 192 k-points, spin-polarised, 5 steps) on 16 vCPUs, summing to 5.6 min.", "r²SCAN single point, 7 runs (11 atoms): from 11 s (240 k-points, light settings) to 39 s (240 k-points, spin-polarised, light settings) on 4 vCPUs (AMD EPYC), summing to 2.8 min.", "r²SCAN single point, 14 runs (spin-polarised): from 13 s (11 atoms, 480 k-points, light settings) to 2.7 min (44 atoms, 120 k-points, light settings) on 16 vCPUs, summing to 10 min.", "r²SCAN relaxation (22 atoms, 135 k-points, spin-polarised, 6 steps): 4.2 min on 16 vCPUs (AMD EPYC).", "r²SCAN single point with band energies (44 atoms, 192 k-points, bands at 155 k-points, spin-polarised): 3.5 min on 16 vCPUs (AMD EPYC).", "Together these used 6.5 vCPU-hours."]}}